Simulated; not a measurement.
{"formula": "SrCuGa", "space_group": "P-62m", "property": "plasma frequency and Fermi velocity", "method": {"name": "r²SCAN", "program": "The DFT code and BoltzTraP2 26.3.1", "known_error": "In our tests on 28 metals, its plasma frequencies missed the measured ones by 13% in the median and were mostly too high, most of all in the magnets Fe and FeSn, at 1.7 and 2.6 times the measured."}, "notes": ["BoltzTraP2 interpolated the bands from 252 irreducible k-points. The sums over the Fermi surface are at 300 K, without spin–orbit coupling. The plasma frequency is Drude's, unscreened. All electrons are taken to have one mean free path λ, which isn't calculated. Correlations that make electrons heavier are left out."], "caution": "The crystal's structure or ground state is in some doubt; see the notes after the results.", "structure": {"cell": {"a": 7.351, "c": 4.219}, "sites": [["Sr", "3f", 0.4182, 0, 0], ["Cu", "1a", 0, 0, 0], ["Cu", "2d", "1/3", "2/3", 0.5], ["Ga", "3g", 0.7815, 0, 0.5]], "relaxed_in": "r²SCAN", "starting_structure": "a guess, made by putting other elements into a known structure and scaling its cell"}, "values": {"plasma_frequency_eV": 4.23, "rms_fermi_velocity_1e5_m_per_s": 5.51, "resistivity_times_mean_free_path_1e-16_ohm_m2": 16.3, "lowest_plasma_frequency_eV": 4.13, "highest_plasma_frequency_eV": 4.28, "resistivity_times_mean_free_path_along_best_axis_1e-16_ohm_m2": 14.9, "resistivity_times_mean_free_path_along_worst_axis_1e-16_ohm_m2": 17.2}, "ground_state": {"method": "r²SCAN", "program": "dft", "energy_above_hull_meV_per_atom": 147, "magnetic_order": "none"}, "notes_on_the_results": {"notes": ["The plasma frequency is 4.28 eV in the ab plane and 4.13 along c, with a root mean square of 4.23. On their own k-mesh, these sums have 0.50 states per eV and atom at the Fermi level.", "The resistivity times λ is 17.2 × 10⁻¹⁶ Ω m² in the ab plane and 14.9 along c, with a harmonic mean of 16.3.", "The remaining notes are on the crystal's structure and ground state.", "The crystal's relaxation moved far from the starting structure.", "Another structure of this formula, one from Alexandria in space group P2_13, lies 128 meV per atom below the crystal."]}, "run_times": {"this_property": ["r²SCAN single point with band energies (9 atoms, 270 k-points, bands at 48 k-points): 24 s on 4 vCPUs (Intel Xeon).", "r²SCAN single point with band energies, 4 runs (9 atoms, 270 k-points): from 10 s (bands at 108 k-points) to 33 s (bands at 320 k-points) on 16 vCPUs, summing to 86 s.", "BoltzTraP2, band interpolation and Boltzmann transport, 3 runs (9 atoms, 6 bands): from 7 s (48 irreducible k-points) to 8 s (252 irreducible k-points) on 4 vCPUs (Intel Xeon), summing to 23 s.", "Together these used 26 vCPU-minutes."]}}